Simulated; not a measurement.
{"formula": "Li2CeNiO4", "space_group": "I-4m2", "property": "refractive index and optical absorption", "method": {"name": "r²SCAN+U by independent particles, moved to HSE06's gap, without excitons, local fields, phonons or spin–orbit coupling", "program": "dft", "known_error": "We have no test on magnets, and in our tests on 54 other crystals with direct gaps over 1.2 eV, it missed the refractive index measured below the gap by 3% on average."}, "notes": ["In a magnet one shift for all transitions is crude, and those within an ion's own shell, which colour many such crystals, are missing. r²SCAN+U misplaces the f levels of Ce, so the transitions from or to them are unreliable.", "The onsets share the error of HSE06's gap. In our tests on 44 magnetic insulators of 3d metals, HSE06 missed the measured gap, mostly an edge of absorption, by 0.7 eV on average, and was usually too wide.", "The remaining notes are on the crystal's structure and ground state.", "In our tests on oxides of divalent Mn or Ni, the gap in r²SCAN with a U was mostly too narrow, by up to 1.8 eV.", "r²SCAN+U can choose the wrong magnetic order, or give one to a crystal that really has none."], "caution": "Some of these results are doubtful; see the notes after them.", "values": {"refractive_index_at_long_wavelengths": 2.06, "electronic_permittivity": 4.26, "refractive_index_at_589_nm": 2.12, "refractive_index_at_589_nm_by_polarisation": {"across c": 2.12, "along c": 2.14}, "birefringence_at_long_wavelengths": 0.027, "birefringence_at_589_nm": 0.025, "abbe_number": 24, "onset_of_direct_absorption_at_1_per_μm_eV": 4.14, "onset_above_band_gap_eV": 0.29, "onset_of_direct_absorption_at_10_per_μm_eV": 4.5, "direct_absorption_at_589_nm_per_μm": 0, "efficiency_of_an_ideal_solar_cell_0.5_μm_thick_by_direct_absorption_percent": 0.0}, "structure": {"cell": {"a": 4.462, "c": 8.691}, "sites": [["Li", "2a", 0, 0, 0], ["Li", "2c", 0, 0.5, 0.25], ["Ce", "2b", 0, 0, 0.5], ["Ni", "2d", 0, 0.5, 0.75], ["O", "4e", 0, 0, 0.2465], ["O", "4f", 0, 0.5, 0.5136]], "relaxed_in": "r²SCAN+U (U = 1 eV on Ce and 2.4 eV on Ni)", "starting_structure": "a calculated one from the Alexandria database"}, "ground_state": {"method": "r²SCAN+U", "program": "dft", "energy_above_hull_meV_per_atom": 75, "magnetic_order": "antiferromagnetic"}, "notes_on_the_results": {"notes": ["Every transition is moved up by 1.47 eV, which makes the least direct gap 3.95 eV, as in HSE06. The band gap in HSE06 is 3.84 eV, and without phonons nothing is absorbed between the two.", "The transition across r²SCAN+U's least direct gap is forbidden or nearly so: its Kane energy 2|p|²/m is under 0.01 eV. The first transition at that point whose mean Kane energy is 1 eV or more lies 2.94 eV higher.", "Some polarisation reaches 1 per μm at 4.10 eV, and at 4.26 eV all of them do, a spread of 0.16 eV. By axis, it is first reached at 4.12 eV across c and 4.26 eV along c.", "Up to 11 eV, the mean ε₂, smoothed by 0.1 eV, has peaks of 6.6 at 5.6 eV and 4.3 at 10.4 eV.", "The order of its spins splits polarisations that the given structure makes alike, so the spread of the onsets is unsure, and the birefringence may owe something to that order."]}, "run_times": {"this_property": ["HSE06 single point with band energies (16 atoms, 48 k-points, bands at 7 k-points, spin-polarised): 4.8 min on 16 vCPUs (Intel Xeon).", "r²SCAN+U single point with independent-particle optics, 2 runs (16 atoms, 216 k-points, spin-polarised): 34 s (1 k-point for the optics, 56 empty bands) and 7.0 min (76 empty bands, k·p interpolation between the k-points) on 16 vCPUs (Intel Xeon).", "Together these used 3.3 vCPU-hours."]}}